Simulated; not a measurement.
{"formula": "YCoNiSi2", "space_group": "I-4m2", "property": "Bader charges", "method": {"name": "r²SCAN, with Bader's analysis of the density", "program": "our DFT code", "known_error": "In our tests on over 100 crystals, our DFT code's and VASP's mean charges of an element differed by 0.01 e in the median, and by about 0.3 e at most, in perchlorates, where our DFT code's match a calculation with all the electrons."}, "notes": ["A Bader charge is not an oxidation state: in a salt it's usually smaller, and in an alloy it also counts how the atoms share the space.", "Our own script averages the atoms' charges, and gives any maximum of the density on a bond between two like atoms of a non-metal or metalloid to those atoms.", "Electrons between the atoms, as in an electride, count as an atom's unless the density has a maximum there.", "The remaining notes are on the crystal's structure and ground state.", "r²SCAN can give a metal moments that are too large, or that the real one lacks, and can choose the wrong order."], "structure": {"cell": {"a": 3.932, "c": 9.558}, "sites": [["Y", "2a", 0, 0, 0], ["Co", "2c", 0, 0.5, 0.25], ["Ni", "2d", 0, 0.5, 0.75], ["Si", "4e", 0, 0, 0.3715]], "relaxed_in": "r²SCAN", "starting_structure": "a calculated one from the Alexandria database"}, "values": {"mean_charges_e": {"Y": 1.73, "Co": -0.53, "Ni": -0.64, "Si": -0.28}, "mean_basin_volumes_Å3": {"Y": 14.3, "Co": 13.9, "Ni": 14.0, "Si": 15.8}}, "ground_state": {"method": "r²SCAN", "program": "our DFT code", "energy_above_hull_meV_per_atom": 0, "magnetic_order": "ferromagnetic"}, "run_times": {"this_property": ["Our DFT code, r²SCAN single point with Bader charges (5 atoms, 1,568 k-points, spin-polarised): 85 s on 4 vCPUs (AMD EPYC)."]}}